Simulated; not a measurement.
{"formula": "V5Mo3", "space_group": "Cmmm", "property": "relaxed structure and formation energy", "method": {"name": "r²SCAN", "program": "our DFT code", "known_error": "On alloys and other crystals with few anions or none in our tests, it missed measured formation enthalpies by 0.05 eV per atom and volumes by 1.5% on average. Its competing phases and elements may have used any of our builds. Put on one zero, their energies agreed within 0.13 meV per atom in nine of ten, but about one magnetic run in fifty ended in another state."}, "notes": ["A learned potential took the relaxation's first steps, and DFT finished it. No distortion of lower symmetry was looked for, except any that an order of spins or orbitals brings, so the crystal may be unstable against one.", "The hull is built from a list of measured and predicted phases of these elements, in the same method. Most of those were relaxed by a learned potential and then loosely by DFT, which in a few left the potential's cell as it was.", "In our tests the cohesive energies of 22 transition metals missed by 0.4 eV per atom on average, and a compound carries its elements' errors in proportion.", "The states at the Fermi level are averaged over about 0.1 eV.", "A label such as V1 counts that element's sites, in the structure's order.", "The formation energy is relative to bcc V and bcc Mo.", "This is the lowest state found from eight collinear starts."], "caution": "Some of these results are doubtful; see the notes after them.", "values": {"formation_energy_eV_per_atom": -0.091, "energy_above_hull_meV_per_atom": 24, "cohesive_energy_eV_per_atom": 5.12, "band_gap_eV": 0.0, "states_at_fermi_level_per_eV_per_atom": 1.05, "unenhanced_sommerfeld_coefficient_mJ_per_K2_per_mol_of_atoms": 2.46, "density_g_per_cm3": 7.99, "volume_Å3_per_atom": 14.09, "magnetic_order": "none", "dimensions_of_bonding": 3, "is_polar": false, "nearest_neighbours_Å": {"V–Mo": 2.58, "V–V": 2.61}, "neighbours": {"V1": "10 V (4 at 2.61, 4 at 3.04 and 2 at 3.05 Å) and 4 Mo at 2.63 Å", "V2": "6 Mo (4 at 2.60 and 2 at 3.04 Å) and 8 V (4 at 2.68, 2 at 3.04 and 2 at 3.05 Å)", "V3": "6 Mo (2 at 2.58, 2 at 3.02 and 2 at 3.07 Å) and 8 V (2 at 2.61, 4 at 2.68 and 2 at 3.05 Å)", "Mo1": "8 V (4 at 2.58 and 4 at 3.04 Å) and 6 Mo (4 at 2.72 and 2 at 3.05 Å)", "Mo2": "10 V (6 at 2.60 to 2.63 and 4 at 3.02 to 3.07 Å) and 4 Mo (2 at 2.72 and 2 at 3.05 Å)"}, "lowest_mixture_of_other_formulas": [{"formula": "V3Mo2", "space_group": "R-3m", "share_of_atoms": 0.925, "formation_energy_eV_per_atom": -0.121, "structure_is_by_analogy": true}, {"formula": "V14Mo", "space_group": "P-1", "share_of_atoms": 0.075, "formation_energy_eV_per_atom": -0.04, "structure_is_from": "our own calculations"}], "energy_above_that_mixture_meV_per_atom": 24}, "structure": {"cell": {"a": 8.413, "b": 8.798, "c": 3.046}, "sites": [["V", "2a", 0, 0, 0], ["V", "4e", 0.25, 0.25, 0], ["V", "4h", 0.2523, 0, 0.5], ["Mo", "2b", 0.5, 0, 0], ["Mo", "4j", 0, 0.2444, 0.5]], "relaxed_in": "r²SCAN", "before_relaxation": {"source": "a calculated one from the Alexandria database", "space_group": "Cmmm", "cell": {"a": 8.486, "b": 8.803, "c": 3.068}, "sites": [["V", "2a", 0, 0, 0], ["V", "4e", 0.25, 0.25, 0], ["V", "4h", 0.2517, 0, 0.5], ["Mo", "2b", 0.5, 0, 0], ["Mo", "4j", 0, 0.2443, 0.5]]}}, "repeats": [{"of": "relaxation and ground state", "report": ["VASP relaxed V₅Mo₃ again in r²SCAN, from our DFT code's structure but with its own starting spins, with VASP's own PAW files and energies of the elements. Our DFT code's values are in brackets.", "It has space group Cmmm, with a = 8.414 Å (8.413 Å), b = 8.784 Å (8.798 Å), c = 3.053 Å (3.046 Å), and no atom shifted by more than 0.003 Å within the cell.", "Formation energy: −0.091 eV per atom (−0.091).", "Volume: 14.10 Å³ per atom (14.09).", "Gap: 0.00 eV (0.00)."], "run_times": {"this_calculation": ["The learned potential PET-OMat, finite-difference Hessian to precondition DFT's relaxation, 2 runs (8 atoms): 11 to 12 s each on 4 vCPUs (AMD EPYC)."]}}], "notes_on_the_results": {"notes": ["Another structure of this formula, one from OQMD in space group P4/mmm, lies 12 meV per atom below the crystal. That structure has a formation energy of −0.103 eV per atom and 14.0 Å³ per atom, and is listed with 8 atoms in its primitive cell. On its own mesh of k-points, that structure's gap is zero in r²SCAN."]}, "run_times": {"relaxation_and_ground_state": ["The learned potential PET-OMat, first guess at the structure, which DFT may not use (8 atoms): 10 s on 4 vCPUs (Intel Xeon).", "Our DFT code, r²SCAN single point, 22 runs: from 7 s (8 atoms, 80 k-points, spin-polarised) to 2.2 min (8 atoms, 768 k-points, spin-polarised) on 4 vCPUs, summing to 13 min.", "Our DFT code, r²SCAN relaxation, 3 runs (8 atoms): from 35 s (768 k-points, 5 steps) to 65 s (324 k-points, spin-polarised, 7 steps) on 4 vCPUs (Intel Xeon), summing to 2.6 min.", "Our DFT code, r²SCAN single point with band energies (8 atoms, 400 k-points, bands at 322 k-points): 28 s on 4 vCPUs (Intel Xeon 6975P-C).", "Together these used 64 vCPU-minutes."]}}